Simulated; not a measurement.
{"formula": "Cs2PtNpO6", "space_group": "I4/mmm", "property": "Mössbauer parameters", "of": {"nucleus": "237Np"}, "method": {"name": "r²SCAN", "program": "dft", "known_error": "In our tests its isomer shifts missed 6 measured ones by 6 mm/s on average, of a range of 92."}, "notes": ["The parameters are for atoms at rest. They are calculated with harder PAW data than usual. Velocities are for the γ ray of 59.54 keV. The coupling is eQVzz, for the ground level's tabulated quadrupole moment Q of +3886 mb (Stone, IAEA, INDC(NDS)-0833, 2021).", "The isomer shift is against NpAl₂, from the density at the nucleus by a straight line that is fitted to the measured shifts of 6 sites. So few sites, of which only one is in a metal, make the known error itself unsure. The one of Np(VI) was missed by 16 mm/s when it was left out of the fit. We haven't compared this nucleus's calculated couplings with measured ones.", "Spin–orbit coupling is left out, which can move the gradients at and beside Pt and Np. In our tests it moved some heavy elements' by next to nothing, and Bi's in Bi₂Se₃ by over half.", "The gradients are those of the magnetic state, whose order, uneven filling of the orbitals or slight distortion can give a site a gradient or an asymmetry that the structure's symmetry forbids.", "The remaining notes are on the crystal's structure and ground state.", "A partly filled 5f shell has several states in r²SCAN, and a calculation can end in one that is up to 0.1 eV per atom above the lowest, with another gap and another ranking of the magnetic orders.", "The ground state's moments on neptunium are the spins alone, without the orbital moments that spin–orbit coupling brings. The real moments on neptunium, and their order, may be quite different, or they may vanish.", "r²SCAN puts the filled 5f levels of neptunium too high and the empty ones too low, so the real gap may be much wider than r²SCAN's, as it was by 1.5 to 2 eV in our tests of three dioxides.", "The ground state's two gaps alone don't show whether spin–orbit coupling has inverted the bands.", "The magnetic orders were compared without spin–orbit coupling, which is strong on Pt, and can change which is lowest.", "r²SCAN can choose the wrong magnetic order, or give one to a crystal that really has none."], "caution": "The crystal's structure or ground state is in some doubt; see the notes after the results.", "structure": {"cell": {"a": 5.83, "c": 11.048}, "sites": [["Cs", "4d", 0, 0.5, 0.25], ["Pt", "2a", 0, 0, 0], ["Np", "2b", 0, 0, 0.5], ["O", "4e", 0, 0, 0.3329], ["O", "8h", 0.2323, 0.2323, 0]], "relaxed_in": "r²SCAN", "starting_structure": "a calculated one from the Alexandria database"}, "values": {"sites": {"Np": {"isomer_shift_mm_per_s": -52, "quadrupole_coupling_mm_per_s": null}}}, "ground_state": {"method": "r²SCAN", "program": "dft", "energy_above_hull_meV_per_atom": 79, "magnetic_order": "antiferromagnetic"}, "notes_on_the_results": {"notes": ["At Np the calculation gives a quadrupole coupling eQVzz of +143.08 mm/s, from Vzz = +73.1 along c (towards a neighbouring O) and η = 0.44, with Vzz in 10²¹ V/m².", "No quadrupole coupling is given as a value, since the f shell may be partly filled, and this calculation can't be relied on for which of its orbitals are filled.", "No hyperfine field is given, since at Np it usually comes mostly from the 5f electrons' orbital moment, which needs spin–orbit coupling.", "The remaining notes are on the crystal's structure and ground state.", "A distortion to a lower symmetry strains the crystal by up to 1.1% and shifts atoms by up to 0.09 Å, which is averaged out in the structure that is given."]}, "run_times": {"this_property": ["r²SCAN single point with electric field gradients (20 atoms, 128 k-points, spin-polarised, 800 eV cutoff): 39 s on 16 vCPUs (AMD EPYC)."]}}